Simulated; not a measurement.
{"formula": "Ag5Se2F", "space_group": "Cm", "property": "orbital make-up of the electronic states", "method": {"name": "r²SCAN, with Löwdin's projections of the states", "program": "our DFT code", "known_error": "In our tests on 61 crystals, our DFT code and VASP agreed within 0.05 eV on a centre and 1 point on a share nine times in ten, but another choice of orbitals often changes a share by 10 to 60% of itself, and typically moves a centre by 0.1 eV, or by 0.3 for an early metal's d and 0.7 for a metal's p."}, "notes": ["Our DFT code projects the states on free atoms' orbitals, made orthogonal by Löwdin's method, and our own script averages over energy, so counts and shares are approximate.", "A shell's centre is the mean energy of the middle 80% of its filled states, over all its element's atoms, and its marks are the means around their 10% and 90% points. Its count includes its share of the bonds, so a formally empty shell has one too.", "What a shell has below the lowest energy that is counted, as in the 2s bands of N, O and F, is left out, so its count can be short.", "Energies are from the Fermi level, and states are counted down to −12 eV. A shell may have gaps between its marks, so its centre is a mean and needn't be a level. Weight in a distant band can pull a mark far out, and the centre too.", "Densities of states are of both spins, and are converged to about 5%, except beside narrow peaks and in dips. Those at the Fermi level are averaged over about 0.1 eV, so beside a steep edge they take in its tail.", "The rest of the states lies in shells that aren't named, such as most elements' outer s, or in no orbital, as between the atoms. Most metals' empty p shells aren't projected on, so their neighbours' counts and shares take in part of that weight.", "These states are calculated without spin–orbit coupling, which would split Se 4p.", "The remaining notes are on the crystal's structure and ground state.", "r²SCAN puts Cu's and Ag's filled d levels too high, so such a compound's gap is typically 0.6 to 1.1 eV too narrow, and can close."], "structure": {"cell": {"a": 8.985, "b": 8.974, "c": 3.971, "beta": 109.67}, "sites": [["Ag", "2a", 0, 0, 0], ["Ag", "2a", 0.3171, 0, 0.508], ["Ag", "2a", 0.6579, 0, 0.7696], ["Ag", "4b", 0.4721, 0.1903, 0.1534], ["Se", "4b", 0.1677, 0.2108, 0.7852], ["F", "2a", 0.8425, 0, 0.3631]], "relaxed_in": "r²SCAN", "starting_structure": "a calculated one from the Alexandria database"}, "values": {"filled_shells": {"Ag 4d": {"electrons_per_atom": 9.8, "centre_eV": -3.98, "lower_mark_eV": -5.3, "upper_mark_eV": -2.4}, "Se 4p": {"electrons_per_atom": 4.8, "centre_eV": -3.01, "lower_mark_eV": -5.7, "upper_mark_eV": -0.6}, "F 2p": {"electrons_per_atom": 5.7, "centre_eV": -3.71, "lower_mark_eV": -5.5, "upper_mark_eV": -1.8}}, "states_at_the_fermi_level_per_eV_per_atom": 0.17, "mean_states_per_eV_per_atom_in_ranges_from_the_fermi_level": {"−1.5 to 0 eV": 0.47, "−0.3 to 0 eV": 0.18, "0 to 0.3 eV": 0.11, "0 to 1.5 eV": 0.13}, "shares_at_the_fermi_level_percent": {"Se 4p": 66, "Ag 4d": 22, "F 2p": 1, "the rest": 11}, "states_at_the_fermi_level_per_eV_per_atom_of_its_element": {"Ag 4d": 0.059, "Se 4p": 0.46, "F 2p": 0.016}}, "ground_state": {"method": "r²SCAN", "program": "our DFT code", "energy_above_hull_meV_per_atom": 56, "magnetic_order": "none"}, "notes_on_the_results": {"notes": ["Within 1.5 eV of the Fermi level the density of states, per eV and atom and averaged over about 0.1 eV, is highest (0.69) at −1.10 eV. Within 1.5 eV of the Fermi level it is lowest (0.097) at +0.25 eV."]}, "run_times": {"this_property": ["Our DFT code, r²SCAN single point with density of states (8 atoms, 360 k-points, 2,178-point k-mesh for the density of states): 56 s on 16 vCPUs (AMD EPYC)."]}}